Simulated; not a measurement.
{"formula": "Fe5Si3", "space_group": "I4/mcm", "property": "electric field gradients and quadrupole couplings", "method": {"name": "r²SCAN", "program": "dft", "known_error": "In our tests on 74 crystals, none a known magnet or with a U, 83 quadrupole couplings lay typically 10% from the measured ones, but small ones can be far off, and in four salts with nearly degenerate d orbitals Fe's Mössbauer splittings were mostly 1.6 to 3 times too large."}, "notes": ["The gradients are for atoms at rest. Vzz is the tensor's principal value of largest size. A site's number counts its element's sites in the structure's order.", "The remaining notes are on the crystal's structure and ground state.", "r²SCAN puts the magnetic metals Cr, Fe and Co too low in energy beside many of their compounds, so one that has been made can seem unstable, most of all where that element is among its competing phases.", "r²SCAN can give a metal moments that are too large, or that the real one lacks, and can choose the wrong order."], "caution": "Some of these results are doubtful; see the notes after them.", "values": {"sites": {"Fe1": {"Vzz_1e21_V_per_m2": -3.63, "asymmetry": 0.1, "Vzz_axis": "along c (towards a neighbouring Fe)"}, "Fe2": {"Vzz_1e21_V_per_m2": 4.45, "asymmetry": 0.52, "Vzz_axis": "along c"}, "Si1": {"Vzz_1e21_V_per_m2": 1.74, "asymmetry": 0.5}, "Si2": {"Vzz_1e21_V_per_m2": 3.87, "asymmetry": 0.3}}}, "structure": {"cell": {"a": 8.871, "c": 4.603}, "sites": [["Fe", "4b", 0, 0.5, 0.25], ["Fe", "16k", 0.0753, 0.2216, 0], ["Si", "4a", 0, 0, 0.25], ["Si", "8h", 0.1651, 0.6651, 0]], "relaxed_in": "r²SCAN", "starting_structure": "a calculated one from the Alexandria database"}, "ground_state": {"method": "r²SCAN", "program": "dft", "energy_above_hull_meV_per_atom": 9, "magnetic_order": "antiferromagnetic"}, "notes_on_the_results": {"notes": ["By Löwdin's projections, Fe1's d orbitals hold 6.90 electrons, and dxy + dx²−y² − (dxz + dyz)/2 − dz² is +0.06, with z along the axis of Vzz; Fe2's d orbitals hold 6.94 electrons, and dxy + dx²−y² − (dxz + dyz)/2 − dz² is +0.16, with z along the axis of Vzz. These counts move charge from anions to cations, so they compare only between sites with like neighbours, and to about 0.03 electron. A positive imbalance makes Vzz more positive, but uneven p orbitals, which aren't counted, often outweigh it.", "At Si1 and Si2, a coarser mesh of k-points may change the gradient by up to a quarter, or by 0.04 × 10²¹ V/m² where it is small.", "The gradients are those of the magnetic state, whose order, uneven filling of the orbitals or slight distortion can give a site a gradient or an asymmetry that the structure's symmetry forbids. Where it makes a site's atoms differ, the largest is given. Vzz runs from +3.65 to +3.87 at Si2."]}, "run_times": {"this_property": ["r²SCAN single point with electric field gradients, 2 runs (32 atoms, spin-polarised): 45 s (180 k-points) and 74 s (288 k-points) on 16 vCPUs (Intel Xeon).", "r²SCAN single point (32 atoms, 324 k-points, spin-polarised): 85 s on 16 vCPUs (AMD EPYC).", "Together these used 54 vCPU-minutes."]}}